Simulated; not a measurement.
{"formula": "VRu2Ir", "space_group": "Amm2", "property": "relaxed structure and formation energy", "method": {"name": "r²SCAN", "program": "dft", "known_error": "On magnetic metals in our tests, it missed measured formation enthalpies by 0.08 eV per atom and volumes by 2% on average. Its competing phases and elements may have used any of our builds. Put on one zero, their energies agreed within 0.13 meV per atom in nine of ten, but about one magnetic run in fifty ended in another state."}, "notes": ["A learned potential took the relaxation's first steps, and DFT finished it. No distortion of lower symmetry was looked for, except any that an order of spins or orbitals brings, so the crystal may be unstable against one.", "The values with spin–orbit coupling rest on a further run, with no atom moved and the spins started along c. All the others leave it out.", "The hull is built from a list of measured and predicted phases of these elements, in the same method. Most of those were relaxed by a learned potential and then loosely by DFT, which in a few left the potential's cell as it was.", "In our tests the cohesive energies of 22 transition metals missed by 0.4 eV per atom on average, and a compound carries its elements' errors in proportion.", "The states at the Fermi level are averaged over about 0.1 eV.", "A label such as V1 counts that element's sites, in the structure's order.", "The formation energy is relative to bcc V, hcp Ru and fcc Ir.", "r²SCAN can give a metal moments that are too large, or that the real one lacks, and can choose the wrong order."], "structure": {"cell": {"a": 4.266, "b": 5.415, "c": 9.396}, "sites": [["V", "2a", 0, 0, 0], ["V", "2b", 0.5, 0, 0.3349], ["Ru", "2a", 0, 0, 0.498], ["Ru", "2b", 0.5, 0, 0.8365], ["Ru", "4d", 0, 0.2474, 0.2538], ["Ir", "4e", 0.5, 0.2483, 0.0826]], "relaxed_in": "r²SCAN", "before_relaxation": {"source": "a calculated one from the Open Quantum Materials Database", "space_group": "Amm2", "cell": {"a": 4.29, "b": 5.437, "c": 9.41}, "sites": [["V", "2a", 0, 0, 0], ["V", "2b", 0.5, 0, 0.334], ["Ru", "2a", 0, 0, 0.497], ["Ru", "2b", 0.5, 0, 0.8359], ["Ru", "4d", 0, 0.2468, 0.2534], ["Ir", "4e", 0.5, 0.2485, 0.0819]]}}, "values": {"formation_energy_eV_per_atom": -0.287, "energy_above_hull_meV_per_atom": 28, "cohesive_energy_eV_per_atom": 6.38, "band_gap_eV": 0.0, "states_at_fermi_level_per_eV_per_atom": 0.96, "unenhanced_sommerfeld_coefficient_mJ_per_K2_per_mol_of_atoms": 2.27, "density_g_per_cm3": 13.63, "volume_Å3_per_atom": 13.57, "magnetic_order": "ferromagnetic", "kind_of_order_is_decided_in_this_method": true, "net_moment_μB_per_formula_unit": 0.29, "formation_energy_with_spin_orbit_eV_per_atom": -0.291, "band_gap_with_spin_orbit_eV": 0.0, "states_at_fermi_level_with_spin_orbit_per_eV_per_atom": 0.99, "dimensions_of_bonding": 3, "is_polar": true, "nearest_neighbours_Å": {"V–Ru": 2.63, "V–Ir": 2.64}, "neighbours": {"V1": "8 Ru at 2.63 to 2.74 Å and 4 Ir at 2.64 Å [anticuboctahedron]", "V2": "8 Ru (6 at 2.63 and 2 at 2.71 Å) and 4 Ir (2 at 2.70 and 2 at 2.73 Å) [anticuboctahedron]", "Ru1": "4 V (2 at 2.63 and 2 at 2.71 Å), 4 Ir at 2.65 Å and 4 Ru (2 at 2.66 and 2 at 2.77 Å) [anticuboctahedron]", "Ru2": "4 V (2 at 2.63 and 2 at 2.71 Å), 4 Ru at 2.65 Å and 4 Ir (2 at 2.67 and 2 at 2.75 Å) [anticuboctahedron]", "Ru3": "4 V (2 at 2.63, 1 at 2.69 and 1 at 2.74 Å), 6 Ru at 2.65 to 2.77 Å and 2 Ir at 2.67 Å [anticuboctahedron]", "Ir": "4 V (2 at 2.64, 1 at 2.70 and 1 at 2.73 Å), 6 Ru (2 at 2.65, 3 at 2.67 and 1 at 2.75 Å) and 2 Ir at 2.69 and 2.73 Å [anticuboctahedron]"}, "shortest_distances_of_other_pairs_Å": {"V–V": 3.78}, "lowest_mixture_of_other_formulas": [{"formula": "VRuIr2", "space_group": "Amm2", "share_of_atoms": 0.5, "formation_energy_eV_per_atom": -0.437, "structure_is_from": "OQMD"}, {"formula": "V3Ru5", "space_group": "Pbam", "share_of_atoms": 0.333, "formation_energy_eV_per_atom": -0.29, "structure_is_by_analogy": true}, {"formula": "Ru", "share_of_atoms": 0.167}], "energy_above_that_mixture_meV_per_atom": 28}, "notes_on_the_results": {"notes": ["Another structure of this formula, one from OQMD in space group P1, lies 21 meV per atom below the crystal. That structure has a formation energy of −0.309 eV per atom and 13.5 Å³ per atom, and is listed with 8 atoms in its primitive cell. On its own mesh of k-points, that structure's gap is zero in r²SCAN."]}, "run_times": {"relaxation_and_ground_state": ["The learned potential PET-OMat, first guess at the structure, which DFT may not use (8 atoms): 7 s on 4 vCPUs (AMD EPYC).", "r²SCAN single point, 6 runs (8 atoms): from 15 s (300 k-points, light settings) to 35 s (864 k-points) on 4 vCPUs (Intel Xeon), summing to 2.8 min.", "r²SCAN single point (8 atoms, 864 k-points, spin-polarised): 19 s on 16 vCPUs (Intel Xeon).", "r²SCAN relaxation, 2 runs (8 atoms, 5 steps): 20 s (360 k-points, spin-polarised) and 28 s (864 k-points) on 16 vCPUs (Intel Xeon).", "r²SCAN single point (8 atoms, 300 k-points, spin-polarised, light settings): 2.3 min on 4 vCPUs (Intel Xeon).", "r²SCAN single point, 8 runs (spin-polarised, light settings): from 66 s (16 atoms, 150 k-points) to 10 min (32 atoms, 84 k-points) on 16 vCPUs (Intel Xeon), summing to 27 min.", "r²SCAN single point with band energies (8 atoms, 864 k-points, bands at 317 k-points, spin-polarised): 62 s on 16 vCPUs (Intel Xeon).", "r²SCAN single point with density of states (8 atoms, 189 k-points, 1,512-point k-mesh for the density of states, spin-polarised): 20 s on 16 vCPUs (Intel Xeon).", "r²SCAN+SOC single point with density of states (8 atoms, 189 k-points, 1,512-point k-mesh for the density of states): 54 s on 16 vCPUs (Intel Xeon).", "Together these used 8.4 vCPU-hours."]}}